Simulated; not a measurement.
{"formula": "BaCu2GeSe4", "space_group": "P3_121", "property": "point defect", "of": {"defect": "Mg on Cu's site"}, "method": {"name": "HSE06 supercell at one k-point, with the atoms held where r²SCAN+rVV10 left them after a search in PBEsol, and corrected for its size", "program": "VASP 6.6.1, with our DFT code for the band gap and the permittivities, and pydefect 0.10.1 for the correction"}, "notes": ["Charges from +1 to −3 were calculated, in a supercell of 72 atoms whose images lie 11.2 Å apart. There, at one mean-value k-point, away from Γ, VASP relaxed 19 defect structures with PBEsol, and then, with r²SCAN+rVV10, the best at each charge that the defect held. A relaxation stops, often at its first step in the second functional, once it is predicted to gain under 4 meV more in the first or 8 meV in the second, and that gain is counted. One that runs out of steps may have up to 50 meV left. The size correction (after Kumagai and Oba) uses a static permittivity of 11.7 to 11.9 by axis.", "Only the nearest neighbours are listed, so longer bonds may be left out.", "The remaining notes are on the crystal's structure and ground state.", "r²SCAN+rVV10 puts Cu's and Ag's filled d levels too high, so such a compound's gap is typically 0.6 to 1.1 eV too narrow, and can close."], "caution": "Some of these results are doubtful; see the notes after them.", "values": {"host_band_gap_eV": 1.67, "stable_charges": [1, 0], "further_charges_may_be_stable": true, "transition_levels": [{"charges": "+1/0", "above_valence_band_eV": null, "below_conduction_band_eV": null}]}, "structure": {"cell": {"a": 6.493, "c": 16.159}, "sites": [["Ba", "3a", 0.4508, 0, "1/3"], ["Cu", "6c", 0.0752, 0.4289, 0.4217], ["Ge", "3b", 0.2866, 0, "5/6"], ["Se", "6c", 0.0372, 0.5317, 0.0517], ["Se", "6c", 0.1054, 0.7706, 0.4965]], "relaxed_in": "r²SCAN+rVV10", "starting_structure": "a calculated one from the Materials Project"}, "ground_state": {"method": "r²SCAN+rVV10", "program": "our DFT code", "energy_above_hull_meV_per_atom": 10, "magnetic_order": "none"}, "notes_on_the_results": {"notes": ["VASP then ran HSE06 on two of the defect's structures and on the perfect cell, with the atoms held. Those are the states that were stable in r²SCAN or might become so, and the hybrid hasn't tested any other charge. The valence-band top is the perfect cell's highest level, moved by r²SCAN's step from its k-point to the true top, and the gap of 1.7 eV is HSE06's by our DFT code.", "As the Fermi level rises through the gap, the defect's charge goes from +1 to 0. (+1/0) isn't settled: at a charge of 0, the search for a trapped electron found only one that has at most a quarter of its orbital on any one atom, and whose depth this method can't give. It isn't known whether the defect can turn negative.", "Counting from the valence-band top, the study from r²SCAN+rVV10's energies, in the same gap, has (+1/0) not settled.", "At a charge of +1, it has 4 Se at 2.51 to 2.59 Å, where Cu had 4 Se at 2.42 to 2.48 Å.", "At a charge of −1 the extra electrons spread widely from each of the search's usual starting structures that settled in PBEsol, whose conduction band lies too low. So four distorted starting structures were relaxed again at a k-point where that band lies 0.19 eV higher. The lowest structure that kept those electrons localised gave no such state back at the usual k-point, with its atoms held. A DX centre isn't ruled out.", "These further numbers aren't settled. By HSE06's own states, at +1 and 0, (+1/0) lies 0.17 eV inside the conduction band. The energy of an electron in a wide orbital depends on the cell. At its one k-point, the perfect crystal's lowest empty level lies 0.38 eV above the conduction-band bottom, and the electron gains up to 0.07 eV by exchange with itself."], "on_the_method": {"known_error": "Twenty donors' levels were 0.13 eV from measured ones on average, but the eight deeper than 0.1 eV were 0.3 off and the worst 1.2."}}, "run_times": {"this_property": ["Our DFT code, r²SCAN single point, 2 runs (24 atoms): 37 s (36 k-points) and 69 s (72 k-points) on 4 vCPUs (AMD EPYC).", "Our DFT code, r²SCAN single point with band energies, 2 runs (24 atoms, 50 k-points): 24 s (bands at 7 k-points) and 50 s (bands at 51 k-points) on 16 vCPUs (AMD EPYC).", "Our DFT code, r²SCAN single point with band energies (24 atoms, 50 k-points, bands at 3 k-points): 61 s on 4 vCPUs (AMD EPYC).", "Our DFT code, HSE06 single point with band energies (24 atoms, 36 k-points, bands at 3 k-points): 4.2 min on 32 vCPUs (AMD EPYC).", "Our DFT code, r²SCAN single point with band energies (24 atoms, 50 k-points, bands at 4 k-points): 36 s on 4 vCPUs (AMD EPYC).", "Our DFT code, r²SCAN DFPT Γ-point phonons, permittivity and Born charges with their ground state (24 atoms, 50 k-points, 147-point k-mesh for the density and further k-points of its own for the field's response): 8.6 min on 16 vCPUs (AMD EPYC).", "pydefect, finite-size charge corrections, 30 runs: 2 to 5 s each on 4 vCPUs, summing to 73 s.", "Its runs, timed or not, include those on the perfect crystal, and the semilocal search for the defect's structures."]}}